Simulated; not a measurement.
{"formula": "KBaAsO4", "space_group": "Pnma", "property": "large polarons", "method": {"name": "r²SCAN, by Fröhlich's model and Feynman's solution of it, from the band masses, the Born charges and the vibrations at Γ", "program": "dft", "known_error": "In our tests on six simple semiconductors and halides, the electrons' coupling lay within 20% of the value that follows from measurements in five (listed by Devreese, arXiv:cond-mat/0004497) and was half of it in CuCl (whose measured phonon we took from memory), and holes, edges of d or f bands and compounds of Pb, Bi or Po weren't tested."}, "notes": ["Spin–orbit coupling is left out. Where an edge is made of the levels of As, other than s levels, it can change that carrier's mass severalfold, and the other values change with the mass.", "Masses are in electron masses, at the polar phonons' energy from each band edge, and α is the Fröhlich coupling. The model leaves out short-range forces, which can trap a carrier whatever its α.", "Here k is in the reciprocal vectors of the cell that is given.", "The remaining notes are on the crystal's structure and ground state.", "The gap in r²SCAN is typically 20 to 30% too narrow, by our tests."], "caution": "Some of these results are doubtful; see the notes after them.", "values": {"electron_frohlich_coupling": 3.47, "electron_polaron_binding_meV": 137, "electron_polaron_mass_m_e": 0.99, "hole_frohlich_coupling": null, "hole_polaron_binding_meV": null, "hole_polaron_mass_m_e": null, "mean_longitudinal_polar_phonon_meV": 38}, "structure": {"cell": {"a": 7.787, "b": 5.875, "c": 10.334}, "sites": [["K", "4c", 0.1635, 0.25, 0.0796], ["Ba", "4c", 0.4947, 0.25, 0.8021], ["As", "4c", 0.229, 0.25, 0.4184], ["O", "4c", 0.0116, 0.25, 0.4224], ["O", "4c", 0.3087, 0.25, 0.5716], ["O", "8d", 0.2022, 0.5131, 0.8413]], "relaxed_in": "r²SCAN", "starting_structure": "a calculated one from the Materials Project"}, "ground_state": {"method": "r²SCAN", "program": "dft", "energy_above_hull_meV_per_atom": 0, "magnetic_order": "none"}, "notes_on_the_results": {"notes": ["ε∞ is 2.89 and ε₀ is 11.4, and 1/ε∞ − 1/ε₀, as a mean over directions, is 0.257. The longitudinal polar modes that screen most lie between 25 and 107 meV. One mean stands for them only roughly.", "Electrons, at Γ: the conductivity mass is 0.46, and α uses ⟨√m⟩² = 0.45. Summed over the polar modes, α is 3.47, and with a mean phonon of 38 meV the length √(ħ/2mω) is 14.9 Å. The polaron is bound by 137 meV, and its mass is 0.99.", "Holes, at Γ: the conductivity mass is 7.2, and α uses ⟨√m⟩² = 7.0, over 2 bands. Summed over the polar modes, α is 13.72, and with a mean phonon of 37 meV the length √(ħ/2mω) is 3.8 Å. The polaron is bound by 854 meV, and its mass is 4200. The bands' mixing, which is left out, would make the polaron heavier. By direction and band, the masses run from about 3.2 to 23 or more, so one mass stands for them only roughly. The polaron's binding and mass are unsure, since so strongly coupled a carrier may well trap itself and hop, which a large polaron's model doesn't describe. Many carriers would lie further from the edge than the band was followed, so the conductivity mass and the polaron's mass are rough. None of these numbers for the holes counts as a value, since in some directions their band turns back short of the energy at which its mass is fitted, so that the fitted masses jump from one direction to the next, and since in r²SCAN another valley at a point near k = (0, 0.36, 0.33), or a flat stretch of the band, lies within 0.05 eV of their edge, and the model leaves that out.", "Each band within 0.12 eV of an edge is calculated out to 0.4 Å⁻¹ from it, and interpolated smoothly between the calculated directions. The conductivity mass is from the carriers' mean squared speed in those bands, by Boltzmann's weights. Their kT is set to two fifths of the phonons' energy, so that a parabolic band's current would be carried at that energy.", "For the coupling and the range of masses, a band is taken as a parabola in each direction, which understates α and the polaron's mass where it flattens further out. Where it doesn't reach the phonons' energy, the parabola is fitted where it comes nearest to that, and is rough. In the coupling, a split-off band counts by its Boltzmann factor at 300 K, or is left out if it's over 0.04 eV away and flat in some direction. A polaron's mass is the conductivity mass times the factor that Feynman's whole solution gives for the ellipsoid that best fits its band.", "The lowest vibration at Γ, at 9i cm⁻¹, is too near zero to tell whether the crystal would distort."]}, "run_times": {"this_property": ["r²SCAN DFPT Γ-point phonons, permittivity and Born charges with their ground state (28 atoms, 24 k-points, further k-points of its own for the field's response): 4.1 min on 4 vCPUs (Intel Xeon Platinum 8488C).", "r²SCAN single point with band energies, 3 runs (28 atoms, 24 k-points): from 9 s (bands at 14 k-points) to 17 s (bands at 56 k-points) on 16 vCPUs (AMD EPYC), summing to 36 s.", "Together these used 26 vCPU-minutes."]}}